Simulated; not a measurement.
{"material": "amorphous SiO₂/largely crystalline HfO₂ with an oxide layer of 50% Pm and 50% Sm, at 10.9×10¹⁴ cations/cm²", "family": "thinner and thicker dipole layers between amorphous silica and largely crystalline hafnia", "design": {"dopant": "Pm", "codopant": "Sm", "share": 50, "cations": 12}, "added_cations_1e14_per_cm2": {"Pm": 5.44, "Sm": 5.44}, "method": "Learned potentials made this structure. NEP89 quenched the two films, and PET-MAD relaxed them, and then, with every mass set to 25 u, melted the middle of the stack at 5000 K, held it at 3200 K for 4.5 ps, cooled it to 1400 K in 9 ps and then to 100 K, and relaxed it. r²SCAN in our DFT code at 500 eV (PAW, Γ point, dipole correction) then relaxed it for up to 12 steps, towards 0.12 eV/Å. Atoms tagged 0 stayed where the potentials put them, and those tagged 2 moved as one body. The undoped stacks' and crystalline oxides' values were calculated beforehand in our DFT code, with the same PAW files. A threshold shift is the vacuum step of a blank, which is the same stack with a layer of HfO₂, less this stack's. The learned potential is poor for open 4f shells, so it melted La in place of Pm, and only the DFT relaxation tells the two apart. There Pm is trivalent, with its 4f electrons held in the core, so their levels are left out of the gap. The learned potential is poor for open 4f shells, so it melted Y in place of Sm, and only the DFT relaxation tells the two apart. There Sm is trivalent, with its 4f electrons held in the core, so their levels are left out of the gap. The blank's layer has as many cations as this one. What HSE06 adds to the blank is taken from a blank with eight. No cell was tested for whether bonds still join the silica to the hafnia.", "check_against_measurements": "At this dose the method failed its check. With La, Al and Y, mean shifts from the blank were 0.37 V off, where predicting no shift gives 0.29, though the three came out in the measured order. From the stack with no layer, which wasn't the check's zero, they were 0.20 V off. The measured values were interpolated or scaled from other doses, and the other elements and quantities are unchecked at this one. No measured shift was compared for Pm. No measured shift was compared for Sm.", "limits": "There is no silicon channel, gate metal or fixed charge, and the layer was put at the interface by hand. The potentials have no explicit long-range electrostatics. PET-MAD's energies favour large dipoles more than r²SCAN's do, so it probably exaggerates differences between layers. The slab's free faces can set its gap. The melt's height is fixed by an assumed volume for each oxide, which the added thickness mostly repeats.", "note": "This is one small glass. Its step scatters from glass to glass by 0.6 to 1.2 V, depending on the layer, so only the mean of many is a prediction. A state's shares are as our DFT code divides it among the atoms, and another division would give other shares.", "caution": "Some of these results are doubtful; see the notes after them.", "zero_of_the_shifts": "The blank only adds HfO₂ to HfO₂, which should shift nothing, yet its vacuum step lies 0.41 ± 0.05 V from that of the stack with no layer, for an unknown cause. So the zero of these shifts is unsure by about that much, and those from the blank were mostly more negative than the measured ones.", "threshold_shift_of_all_cells_V": {"mean": -0.766, "standard_error": 0.071, "cells": 128, "mean_from_the_stack_with_no_layer": -0.356}, "r2SCAN": {"vacuum_step_hafnia_less_silica_eV": 0.5, "slab_gap_eV": 3.125, "highest_filled_state_shares": {"Si": 0.0, "O": 0.95, "Hf": 0.05, "Pm": 0.0, "Sm": 0.0}, "lowest_empty_state_shares": {"Si": 0.24, "O": 0.67, "Hf": 0.0, "Pm": 0.07, "Sm": 0.01}, "threshold_shift_V": -1.142, "largest_force_left_eV_per_angstrom": 0.082, "dopants": {"Pm": {"effective_coordination_number": 5.44, "oxygen_bond_angstrom": 2.348, "share_of_its_oxygens_on_Si": 0.31, "share_of_its_oxygens_on_Hf": 0.54}, "Sm": {"effective_coordination_number": 5.5, "oxygen_bond_angstrom": 2.343, "share_of_its_oxygens_on_Si": 0.35, "share_of_its_oxygens_on_Hf": 0.43}}, "Si_O_Si_bridges": 41, "oxygens_on_one_Si": 14, "O_O_bonds": 0}, "structure_from_the_learned_potentials": {"cell_angstrom": [10.5, 10.5, 31.0], "elements": "Si Si O O Si O Si O Si Si O O O O O O Si O O Si O O Si O O O O O Si O O O O Si O O Si Si O O Si O Si Si O O Si Si O O O O O O Si O O O O O O O Si O O Si O Si Si O O Si O O O O O O Hf O Hf O O O Hf O O O O O O O Hf O O Hf O O O Hf O Hf Hf Hf Hf O Hf O Hf Hf O Hf O O O O O Hf O O Hf Hf O O Hf Hf O O O O O O O O O Hf Hf O O O Hf O Hf Hf O O O Pm Sm O O O O Pm Pm O Sm Sm Sm O O O O O O O O Pm Sm Pm Sm O Pm O", "tags": "010100001110000111011110010011111110011000011100010101100011100111101110222111122111211111221222111121221221211221212112212121111211122211211112111111111111111111111111111111", "positions_angstrom": [[4.026, 0.804, 6.087], [9.355, 4.608, 10.604], [7.85, 9.579, 5.241], [8.123, 4.71, 9.518], [6.425, 9.243, 5.999], [7.815, 1.216, 8.455], [9.622, 6.257, 5.916], [5.628, 2.714, 8.734], [8.235, 7.12, 11.69], [3.318, 3.585, 11.595], [0.984, 0.412, 12.477], [0.784, 2.546, 5.396], [5.471, 4.987, 5.447], [0.204, 5.222, 5.216], [9.85, 6.064, 7.535], [7.256, 6.94, 10.337], [6.615, 1.702, 9.5], [2.076, 9.426, 8.835], [6.724, 6.075, 7.508], [6.969, 5.817, 9.138], [0.155, 4.387, 9.71], [3.397, 3.787, 9.981], [5.85, 3.614, 15.746], [9.876, 7.841, 5.569], [8.093, 5.905, 5.407], [5.736, 0.503, 13.08], [2.8, 4.302, 5.335], [1.184, 4.244, 7.409], [9.339, 9.556, 10.792], [5.621, 0.649, 10.284], [1.289, 6.652, 8.942], [1.978, 1.307, 9.845], [8.475, 1.642, 13.233], [4.658, 3.998, 9.008], [5.567, 5.17, 9.701], [3.598, 0.368, 7.62], [8.024, 10.09, 8.364], [1.511, 8.155, 9.683], [8.812, 8.605, 12.001], [4.524, 2.376, 5.931], [1.084, 0.961, 5.699], [5.212, 10.276, 5.615], [9.383, 9.387, 5.811], [9.157, 9.055, 16.344], [6.124, 5.571, 19.138], [4.725, 2.703, 11.877], [1.238, 4.073, 5.797], [2.177, 0.593, 8.409], [4.113, 4.438, 7.588], [7.315, 2.357, 10.816], [6.049, 7.687, 5.6], [0.04, 8.773, 10.132], [2.629, 0.649, 5.219], [8.067, 9.441, 9.794], [8.62, 1.928, 11.679], [6.734, 9.429, 7.601], [9.28, 9.691, 7.416], [1.032, 0.646, 7.287], [9.422, 3.359, 11.635], [3.405, 4.917, 12.449], [2.341, 7.874, 11.02], [10.432, 10.447, 5.118], [4.257, 4.004, 6.031], [2.064, 2.657, 12.008], [4.88, 6.988, 13.61], [2.01, 1.081, 11.488], [9.28, 7.438, 16.384], [0.467, 5.274, 8.429], [5.03, 1.05, 11.76], [9.388, 0.676, 10.988], [7.565, 6.688, 13.08], [6.55, 6.152, 5.914], [5.449, 9.803, 25.07], [7.915, 8.383, 23.728], [2.9, 9.926, 25.183], [1.133, 4.902, 19.619], [0.434, 3.206, 17.675], [0.122, 1.13, 23.139], [2.216, 3.135, 19.45], [10.422, 9.954, 25.226], [9.751, 1.38, 24.874], [1.166, 1.167, 19.414], [0.119, 8.268, 23.124], [8.868, 4.433, 19.32], [9.518, 4.717, 24.741], [1.925, 1.554, 15.24], [6.091, 7.258, 16.708], [9.408, 6.75, 20.564], [5.367, 4.912, 23.123], [0.127, 4.892, 23.05], [3.011, 6.584, 25.111], [7.939, 4.532, 23.557], [5.292, 1.223, 21.069], [0.514, 3.043, 25.02], [8.384, 6.409, 25.201], [6.671, 9.988, 23.5], [6.771, 10.3, 21.494], [2.741, 6.275, 17.569], [3.257, 8.918, 14.874], [4.85, 6.23, 17.79], [5.479, 1.327, 23.265], [5.397, 8.113, 20.854], [4.154, 8.266, 24.622], [1.844, 3.039, 23.494], [7.83, 10.246, 19.513], [2.667, 8.293, 23.208], [1.556, 9.989, 23.577], [6.812, 2.699, 16.762], [4.206, 1.08, 24.874], [10.307, 1.368, 20.974], [1.355, 6.666, 21.474], [9.576, 8.058, 24.778], [0.324, 6.469, 25.082], [5.367, 8.409, 22.951], [2.744, 4.831, 23.267], [9.345, 2.97, 21.451], [5.732, 1.77, 25.882], [5.388, 4.974, 21.018], [3.629, 1.563, 19.913], [8.602, 2.989, 25.582], [6.88, 6.358, 23.684], [8.924, 3.138, 17.749], [7.99, 0.899, 24.152], [3.688, 4.598, 19.702], [4.274, 4.967, 24.776], [10.088, 4.755, 20.926], [6.91, 8.423, 19.566], [4.211, 9.802, 20.867], [1.421, 8.3, 19.425], [3.43, 3.044, 24.945], [1.377, 10.025, 21.481], [1.438, 2.877, 21.412], [6.679, 6.517, 21.628], [5.502, 6.796, 25.058], [2.684, 1.175, 23.353], [1.637, 6.493, 23.513], [2.587, 6.442, 19.847], [4.173, 7.717, 19.097], [5.962, 4.322, 25.562], [6.202, 0.896, 19.246], [2.566, 10.117, 19.778], [4.046, 6.568, 21.274], [0.098, 8.275, 21.014], [6.791, 2.836, 24.643], [9.364, 1.711, 15.982], [6.76, 4.252, 14.563], [9.012, 1.488, 19.149], [9.344, 5.69, 14.824], [3.712, 0.526, 14.45], [2.9, 2.701, 17.606], [8.597, 9.487, 17.808], [5.469, 10.405, 15.764], [1.375, 6.612, 15.068], [4.711, 1.301, 17.588], [2.103, 4.334, 16.079], [9.426, 5.993, 11.454], [5.943, 8.406, 14.958], [7.31, 1.1, 15.037], [0.142, 1.966, 14.074], [8.642, 4.848, 16.727], [0.381, 4.017, 14.538], [2.726, 10.177, 17.728], [4.822, 4.652, 16.455], [8.065, 9.492, 15.193], [0.201, 9.597, 16.204], [3.494, 0.444, 11.905], [9.386, 9.932, 20.814], [8.188, 6.592, 18.466], [0.886, 1.059, 17.157], [5.772, 5.191, 12.728], [1.951, 8.197, 16.542], [4.886, 2.438, 15.127], [2.636, 7.28, 13.162], [5.849, 3.075, 21.094]]}, "structure_after_r2SCAN": {"cell_angstrom": [10.5, 10.5, 31.0], "elements": "Si Si O O Si O Si O Si Si O O O O O O Si O O Si O O Si O O O O O Si O O O O Si O O Si Si O O Si O Si Si O O Si Si O O O O O O Si O O O O O O O Si O O Si O Si Si O O Si O O O O O O Hf O Hf O O O Hf O O O O O O O Hf O O Hf O O O Hf O Hf Hf Hf Hf O Hf O Hf Hf O Hf O O O O O Hf O O Hf Hf O O Hf Hf O O O O O O O O O Hf Hf O O O Hf O Hf Hf O O O Pm Sm O O O O Pm Pm O Sm Sm Sm O O O O O O O O Pm Sm Pm Sm O Pm O", "tags": "010100001110000111011110010011111110011000011100010101100011100111101110222111122111211111221222111121221221211221212112212121111211122211211112111111111111111111111111111111", "positions_angstrom": [[4.026, 0.804, 6.087], [9.388, 4.552, 10.561], [7.85, 9.579, 5.241], [8.145, 4.674, 9.481], [6.425, 9.243, 5.999], [7.815, 1.216, 8.455], [9.622, 6.257, 5.916], [5.628, 2.714, 8.734], [8.322, 7.043, 11.647], [3.35, 3.525, 11.596], [0.97, 0.366, 12.385], [0.784, 2.546, 5.396], [5.471, 4.987, 5.447], [0.204, 5.222, 5.216], [9.85, 6.064, 7.535], [7.291, 6.894, 10.332], [6.602, 1.688, 9.477], [2.1, 9.439, 8.894], [6.724, 6.075, 7.508], [6.991, 5.79, 9.13], [0.176, 4.316, 9.662], [3.4, 3.785, 9.983], [5.512, 3.573, 15.515], [9.876, 7.841, 5.569], [8.093, 5.905, 5.407], [5.624, 0.374, 13.037], [2.8, 4.302, 5.335], [1.184, 4.244, 7.409], [9.331, 9.522, 10.759], [5.654, 0.605, 10.25], [1.299, 6.642, 8.933], [1.918, 1.375, 9.782], [8.343, 1.504, 13.072], [4.657, 3.99, 9.012], [5.589, 5.147, 9.71], [3.598, 0.368, 7.62], [8.024, 10.09, 8.364], [1.502, 8.141, 9.709], [8.845, 8.544, 11.974], [4.524, 2.376, 5.931], [1.084, 0.961, 5.699], [5.212, 10.276, 5.615], [9.383, 9.387, 5.811], [9.15, 9.101, 16.132], [6.063, 5.543, 18.901], [4.737, 2.628, 11.821], [1.238, 4.073, 5.797], [2.177, 0.593, 8.409], [4.113, 4.438, 7.588], [7.307, 2.4, 10.74], [6.049, 7.687, 5.6], [0.001, 8.746, 10.039], [2.629, 0.649, 5.219], [8.038, 9.404, 9.781], [8.586, 1.882, 11.57], [6.734, 9.429, 7.601], [9.28, 9.691, 7.416], [1.032, 0.646, 7.287], [9.426, 3.302, 11.591], [3.461, 4.856, 12.447], [2.258, 7.838, 11.076], [10.432, 10.447, 5.118], [4.257, 4.004, 6.031], [2.078, 2.618, 11.995], [4.948, 6.996, 13.309], [1.982, 1.065, 11.409], [9.435, 7.508, 16.369], [0.467, 5.274, 8.429], [4.993, 0.97, 11.709], [9.389, 0.655, 10.869], [7.727, 6.462, 13.016], [6.55, 6.152, 5.914], [5.348, 9.83, 24.847], [7.813, 8.41, 23.504], [2.798, 9.953, 24.96], [1.071, 4.875, 19.462], [0.218, 3.374, 17.279], [0.003, 1.17, 22.907], [2.243, 3.173, 19.375], [10.321, 9.981, 25.003], [9.649, 1.406, 24.65], [1.126, 1.259, 19.288], [0.001, 8.29, 22.884], [8.774, 4.586, 19.047], [9.416, 4.744, 24.517], [1.746, 1.675, 15.208], [6.063, 7.163, 16.59], [9.307, 6.893, 20.211], [5.274, 4.944, 22.894], [0.009, 4.963, 22.807], [2.909, 6.611, 24.888], [7.837, 4.558, 23.333], [5.282, 1.252, 20.835], [0.413, 3.07, 24.797], [8.282, 6.436, 24.978], [6.569, 10.015, 23.277], [6.718, 10.307, 21.253], [2.589, 6.151, 17.447], [3.242, 8.707, 14.768], [4.745, 6.147, 17.592], [5.377, 1.354, 23.041], [5.362, 8.144, 20.594], [4.052, 8.293, 24.398], [1.742, 3.066, 23.271], [7.79, 10.31, 19.266], [2.565, 8.32, 22.984], [1.454, 10.016, 23.354], [6.473, 2.806, 16.637], [4.104, 1.106, 24.651], [10.217, 1.477, 20.774], [1.222, 6.703, 21.231], [9.474, 8.085, 24.555], [0.222, 6.496, 24.859], [5.272, 8.443, 22.705], [2.643, 4.858, 23.043], [9.288, 3.11, 21.165], [5.63, 1.797, 25.659], [5.352, 5.004, 20.813], [3.599, 1.592, 19.745], [8.5, 3.016, 25.359], [6.778, 6.385, 23.46], [8.736, 3.298, 17.485], [7.888, 0.926, 23.929], [3.663, 4.628, 19.568], [4.172, 4.994, 24.552], [9.975, 4.925, 20.666], [6.869, 8.484, 19.26], [4.179, 9.816, 20.576], [1.374, 8.345, 19.174], [3.328, 3.07, 24.722], [1.321, 10.026, 21.267], [1.399, 2.85, 21.261], [6.632, 6.554, 21.386], [5.401, 6.822, 24.835], [2.582, 1.202, 23.13], [1.536, 6.52, 23.29], [2.509, 6.462, 19.651], [4.113, 7.671, 18.825], [5.86, 4.349, 25.339], [6.155, 0.948, 18.991], [2.499, 10.18, 19.588], [3.99, 6.63, 21.043], [0.015, 8.353, 20.77], [6.69, 2.863, 24.419], [9.092, 1.804, 15.84], [6.421, 3.928, 14.225], [8.996, 1.583, 18.88], [9.461, 5.85, 14.72], [3.422, 0.439, 14.376], [2.787, 2.789, 17.514], [8.74, 9.667, 17.6], [5.262, 10.412, 15.763], [1.295, 6.548, 14.868], [4.542, 1.332, 17.442], [1.969, 4.24, 15.943], [9.541, 5.982, 11.314], [5.8, 8.417, 14.854], [7.091, 1.14, 14.919], [-0.008, 2.011, 13.941], [8.391, 4.964, 16.422], [0.261, 4.099, 14.351], [2.636, 10.253, 17.541], [4.54, 4.753, 16.06], [7.95, 9.42, 15.072], [0.125, 9.697, 15.764], [3.452, 0.392, 11.738], [9.326, 10.028, 20.584], [8.028, 6.63, 18.207], [0.545, 1.091, 17.107], [5.808, 5.195, 12.543], [1.768, 8.136, 16.482], [4.512, 2.356, 15.096], [2.707, 7.103, 13.125], [5.822, 3.105, 20.884]]}, "notes_on_the_results": {"known_limit": "Where our DFT code holds a lanthanide's 4f shell in the core, it uses pslibrary's PAW files with an added f projector. That projector was set by agreement with VASP, so a repeat in VASP isn't wholly independent. "}, "run_times": ["melt and quench of 2 cells with the learned potential PET-MAD, 64 runs (174 atoms): 3,325 to 5,804 s each on 4 vCPUs (AMD EPYC, Intel Xeon).", "r²SCAN relaxation in our DFT code, 128 runs (174 atoms): 193 to 1,130 s each on 16 vCPUs (AMD EPYC, Intel Xeon).", "HSE06 single point in our DFT code, 4 runs (174 atoms): 570 to 1,102 s each on 16 vCPUs (AMD EPYC, Intel Xeon)."]}